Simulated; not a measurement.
{"formula": "Cd2SiO4", "space_group": "Fddd", "property": "relaxed structure and ground state", "method": {"name": "rVV10", "program": "VASP 6.6.1", "in_general": "The crystal is relaxed with density functional theory in VASP, a plane-wave PAW code, using rVV10, a nonlocal van der Waals functional, with spin. DFT starts from a learned potential's guess (PET-MAD or PET-OMat) where that lies near the starting structure, and from the starting structure too where the guess goes far. A few collinear magnetic orders are tried wherever a moment survives, and the relaxation keeps the starting symmetry unless such an order lowers it. All this is at 0 K, for perfectly ordered crystals, without zero-point energy, spin–orbit coupling or a Hubbard U. VASP gives the energies, forces and stresses, and our own optimiser moves the atoms and the cell, with the stress corrected for the finite cutoff."}, "values": {"volume_Å3_per_atom": 13.0, "density_g_per_cm3": 5.78, "formation_energy_eV_per_atom": -1.973, "band_gap_eV": 1.34, "least_direct_gap_eV": 1.44, "magnetic_order": "none"}, "structure": {"origin_choice": 2, "cell": {"a": 6.088, "b": 9.95, "c": 12.019}, "sites": [["Cd", "16f", 0.125, 0.4421, 0.125], ["Si", "8a", 0.125, 0.125, 0.125], ["O", "32h", 0.0304, 0.2709, 0.4487]], "relaxed_in": "rVV10", "starting_structure": "a calculated one from the Materials Project", "before_relaxation": {"space_group": "Fddd", "origin_choice": 2, "cell": {"a": 6.018, "b": 9.836, "c": 11.923}, "sites": [["Cd", "16f", 0.125, 0.4408, 0.125], ["Si", "8a", 0.125, 0.125, 0.125], ["O", "32h", 0.0307, 0.2712, 0.4487]]}}, "notes_on_the_results": {"notes": ["Relaxed Cd₂SiO₄: space group Fddd, 14 atoms in the primitive cell, 13.00 Å³ per atom, 5.78 g/cm³", "Neighbours: Cd has 6 O (2 at 2.23, 2 at 2.41 and 2 at 2.48 Å) [distorted CdO₆ trigonal prism]. Si has 4 O at 1.66 Å [SiO₄ tetrahedron, angles 103 to 115°]. O has 1 Si at 1.66 Å and 3 Cd (1 at 2.23, 1 at 2.41 and 1 at 2.48 Å). The shortest Cd–Si distance is 3.16 Å and Cd–Cd 3.32 Å.", "Formation energy: −1.973 eV per atom, from hcp Cd (space group P6_3/mmc), Si (space group Fd-3m) and O₂ molecules.", "Magnetism: no moments survive from a start with parallel spins.", "Band gap (rVV10): 1.34 eV, indirect, from a point near k = (0, 0, 0.67) to Γ. The least direct gap is 1.44 eV, at Γ. Here k is in the reciprocal axes of the conventional cell."]}, "run_times": {"this_calculation": ["VASP, rVV10 single point, 2 runs (14 atoms): 76 s (32 k-points, spin-polarised, light settings) and 90 s (5×5×5 k-mesh) on 16 vCPUs (AMD EPYC).", "The learned potential PET-OMat, finite-difference Hessian to precondition DFT's relaxation (14 atoms): 10 s on 4 vCPUs (AMD EPYC).", "VASP, rVV10 relaxation (14 atoms, 32 k-points, 3 steps): 2.1 min on 16 vCPUs (AMD EPYC).", "VASP, rVV10 single point with band energies (14 atoms, 63 k-points, bands at 101 k-points): 2.1 min on 16 vCPUs (Intel Xeon).", "Together these used 1.9 vCPU-hours."]}}